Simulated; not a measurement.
{"formula": "Cr2Ti3Nb(PO4)6", "space_group": "P1", "property": "effective masses", "method": {"name": "r²SCAN+U without spin–orbit coupling or phonons, as the bare bands' conductivity masses, averaged over each edge's carriers at 300 K", "program": "The DFT code and BoltzTraP2 26.3.1"}, "notes": ["A carrier's mass is the harmonic mean over directions.", "The distance to the next band is the least at one k-point, among the states within 0.1 eV of the edge.", "The moments are held in their order, which a real crystal may have lost at 300 K. Another order, even of nearly the same energy, can halve or double a heavy mass.", "Values are capped at 50 mₑ. A heavier mass is only rough, and the interpolation's noise can make it far too light.", "These masses can depend strongly on the U, and with the same U two codes differed by a quarter in one of our tests. Real carriers in such a crystal may hop as small polarons, which are left out.", "The remaining notes are on the crystal's structure and ground state.", "In our tests on oxides, the gap in r²SCAN with a U missed measured ones by 0.5 eV on average, and was about as often too wide as too narrow.", "r²SCAN+U can choose the wrong magnetic order, or give one to a crystal that really has none.", "With a U, an order of the d orbitals can distort a crystal far more than it really does."], "caution": "Some of these results are doubtful; see the notes after them.", "values": {"electron_mass_mₑ": "over 50", "electron_masses_by_direction_mₑ": {"at 7° from [110]": "over 50", "at 12° from [011]": "over 50", "at 7° from [1−11]": "over 50"}, "electron_density_of_states_mass_mₑ": 17, "effective_density_of_conduction_states_at_300_K_per_cm3": 1.8e+21, "distance_to_the_next_conduction_band_of_its_spin_eV": 0.18, "hole_mass_mₑ": "over 50", "hole_masses_by_direction_mₑ": {"at 11° from [1−1−1]": 29, "at 9° from c": "over 50", "at 25° from the normal to the bc plane": "over 50"}, "hole_density_of_states_mass_mₑ": 11, "effective_density_of_valence_states_at_300_K_per_cm3": 9.7e+20, "distance_to_the_next_valence_band_of_its_spin_eV": 0.05}, "structure": {"cell": {"a": 8.477, "b": 8.494, "c": 8.724, "alpha": 118.39, "beta": 91.78, "gamma": 118.54}, "sites": [["Cr", "1a", 0, 0, 0], ["Cr", "1a", 0.4984, 0.0053, 0.509], ["Ti", "1a", 0.1442, 0.7123, 0.8586], ["Ti", "1a", 0.3556, 0.2862, 0.6426], ["Ti", "1a", 0.8619, 0.2856, 0.1423], ["Nb", "1a", 0.646, 0.7093, 0.3548], ["P", "1a", 0.0518, 0.7917, 0.2478], ["P", "1a", 0.2551, 0.5136, 0.4646], ["P", "1a", 0.4501, 0.2036, 0.961], ["P", "1a", 0.5522, 0.7884, 0.0328], ["P", "1a", 0.7532, 0.4785, 0.5363], ["P", "1a", 0.956, 0.2035, 0.7486], ["O", "1a", 0.0083, 0.5714, 0.1792], ["O", "1a", 0.0518, 0.8313, 0.0933], ["O", "1a", 0.0988, 0.3441, 0.2753], ["O", "1a", 0.1056, 0.1733, 0.6762], ["O", "1a", 0.2026, 0.6363, 0.6206], ["O", "1a", 0.2422, 0.9646, 0.4089], ["O", "1a", 0.2558, 0.0399, 0.9535], ["O", "1a", 0.3311, 0.401, 0.5011], ["O", "1a", 0.3943, 0.8203, 0.0081], ["O", "1a", 0.4168, 0.6912, 0.4395], ["O", "1a", 0.4338, 0.1821, 0.777], ["O", "1a", 0.5026, 0.4307, 0.1236], ["O", "1a", 0.5093, 0.5723, 0.883], ["O", "1a", 0.5784, 0.8166, 0.2248], ["O", "1a", 0.5911, 0.3071, 0.5561], ["O", "1a", 0.6077, 0.1793, 0.0034], ["O", "1a", 0.6831, 0.5949, 0.486], ["O", "1a", 0.7483, 0.9655, 0.0531], ["O", "1a", 0.7562, 0.0226, 0.5861], ["O", "1a", 0.8125, 0.367, 0.3814], ["O", "1a", 0.8896, 0.807, 0.3205], ["O", "1a", 0.9093, 0.6606, 0.7232], ["O", "1a", 0.9428, 0.1655, 0.9059], ["O", "1a", 0.9866, 0.4167, 0.8071]], "relaxed_in": "r²SCAN+U (U = 1 eV on Cr and 1.4 eV on Ti)", "starting_structure": "a calculated one from the Materials Project"}, "ground_state": {"method": "r²SCAN+U", "program": "dft", "energy_above_hull_meV_per_atom": 46, "magnetic_order": "antiferromagnetic", "kind_of_order_is_decided_in_this_method": false}, "notes_on_the_results": {"notes": ["Electrons: 430 mₑ at 7° from [110], 1800 at 12° from [011] and 2800 at 7° from [1−11], with a harmonic mean of 930. Their density-of-states mass, with all bands and valleys, is 17.3 mₑ. At the edge's own wavevector, the next band of its spin lies 0.19 eV higher. Among the states within 0.1 eV of the edge, that vertical distance falls to about 0.18 eV.", "Holes: 28.7 mₑ at 11° from [1−1−1], 74 at 9° from c and 210 at 25° from the normal to the bc plane, with a harmonic mean of 56. Their density-of-states mass, with all bands and valleys, is 11.4 mₑ. At the edge's own wavevector, the next band of its spin lies 0.12 eV lower. Among the states within 0.1 eV of the edge, that vertical distance falls to about 0.05 eV.", "The gap of these bands, 0.66 eV, is well under HSE06's, 1.36, but HSE06 can overstate the gaps of such compounds, so either may be the nearer.", "The magnetic cell is twice as large as the crystal's primitive cell. That folds the bands, so the next band can be the same one, brought from another wavevector.", "The remaining notes are on the crystal's structure and ground state.", "The crystal's relaxation began in space group R3 with 36 atoms in the primitive cell, and didn't keep that symmetry.", "The magnetic order is undecided, since the lowest states are too close to rank with confidence.", "The gap depends on the order: in r²SCAN+U and on the same k-points, another state, with a net moment of 1.0 μB per formula unit, has a gap that is 0.06 eV wider."], "on_the_method": {"known_error": "We have no test on magnets or on bands as narrow as its electrons' and holes', whose masses depend strongly on the functional and the U, and whose real carriers often hop as small polarons."}}, "run_times": {"this_property": ["r²SCAN+U single point with band energies, 5 runs (72 atoms, 72 k-points, spin-polarised): from 2.5 min (bands at 1 k-point) to 20 min (bands at 320 k-points) on 16 vCPUs (AMD EPYC), summing to 50 min.", "BoltzTraP2, band interpolation and Boltzmann transport (72 atoms, 20 bands, 52 irreducible k-points): 4 s on 4 vCPUs (AMD EPYC).", "Together these used 13 vCPU-hours."]}}